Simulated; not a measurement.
{"formula": "K4PbO4", "space_group": "P-1", "property": "band gap", "method": {"name": "HSE06, without phonons or spin–orbit coupling, but for the values that name the coupling", "program": "dft", "known_error": "In our tests on 150 semiconductors to which it gave 1 to 4 eV, HSE06 missed the measured gap by 0.3 eV on average, and was up to about 1 eV too narrow in ionic ones."}, "notes": ["The change that spin–orbit coupling makes to the gap is from HSE06 made self-consistent with it."], "structure": {"cell": {"a": 6.586, "b": 6.578, "c": 9.886, "alpha": 71.59, "beta": 79.6, "gamma": 67.54}, "sites": [["K", "2i", 0.2282, 0.4565, 0.1109], ["K", "2i", 0.2446, 0.2593, 0.5224], ["K", "2i", 0.2537, 0.9126, 0.3249], ["K", "2i", 0.2728, 0.0136, 0.9379], ["Pb", "2i", 0.2824, 0.6529, 0.7449], ["O", "2i", 0.0256, 0.7978, 0.8825], ["O", "2i", 0.1321, 0.6587, 0.5762], ["O", "2i", 0.4766, 0.8581, 0.6941], ["O", "2i", 0.4779, 0.3312, 0.8609]], "relaxed_in": "r²SCAN", "starting_structure": "a measured one from the Crystallography Open Database"}, "values": {"band_gap_eV": 3.23, "gap_type": "direct", "valence_top_at": "Γ", "conduction_bottom_at": "Γ", "least_direct_gap_eV": 3.23, "band_gap_with_spin_orbit_eV": 3.24, "least_direct_gap_with_spin_orbit_eV": 3.24}, "ground_state": {"method": "r²SCAN", "program": "dft", "energy_above_hull_meV_per_atom": 0, "band_gap_eV": 2.24, "band_gap_with_spin_orbit_eV": 2.25, "magnetic_order": "none"}, "run_times": {"this_property": ["HSE06 single point with band energies, 2 runs (18 atoms): 16 s (12 k-points, bands at 1 k-point) and 35 s (30 k-points, bands at 6 k-points) on 16 vCPUs (AMD EPYC).", "HSE06+SOC single point with band energies (18 atoms, 12 k-points, bands at 1 k-point): 83 s on 32 vCPUs (AMD EPYC).", "Together these used 58 vCPU-minutes."]}}